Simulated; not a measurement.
{"formula": "Ni3FeSn2(PO4)6", "space_group": "R3", "property": "Bader charges", "method": {"name": "r²SCAN+U (U = 2.4 eV on Ni and 2.5 eV on Fe), with Bader's analysis of the density", "program": "our DFT code", "known_error": "In our tests on over 100 crystals, our DFT code's and VASP's mean charges of an element differed by 0.01 e in the median, and by about 0.3 e at most, in perchlorates, where our DFT code's match a calculation with all the electrons."}, "notes": ["A Bader charge is not an oxidation state: in a salt it's usually smaller, and in an alloy it also counts how the atoms share the space.", "Our own script averages the atoms' charges, and gives any maximum of the density on a bond between two like atoms of a non-metal or metalloid to those atoms.", "Electrons between the atoms, as in an electride, count as an atom's unless the density has a maximum there.", "The values leave out spin–orbit coupling.", "The remaining notes are on the crystal's structure and ground state.", "r²SCAN+U can choose the wrong magnetic order, or give one to a crystal that really has none."], "caution": "The crystal's structure or ground state is in some doubt; see the notes after the results.", "structure": {"cell": {"a": 8.61, "c": 20.279}, "sites": [["Ni", "3a", 0, 0, 0], ["Ni", "3a", 0, 0, 0.2065], ["Ni", "3a", 0, 0, 0.4992], ["Fe", "3a", 0, 0, 0.7023], ["Sn", "3a", 0, 0, 0.3535], ["Sn", "3a", 0, 0, 0.8534], ["P", "9b", -0.0006, 0.7031, 0.1032], ["P", "9b", 0.0363, 0.3687, 0.2683], ["O", "9b", -0.0059, 0.8243, 0.4256], ["O", "9b", 0.0068, 0.1762, 0.2818], ["O", "9b", 0.0053, 0.8326, 0.7794], ["O", "9b", 0.0052, 0.7978, 0.1659], ["O", "9b", 0.0143, 0.2065, 0.6633], ["O", "9b", 0.1366, 0.679, 0.708], ["O", "9b", 0.1375, 0.4531, 0.2065], ["O", "9b", 0.1648, 0.4903, 0.5917]], "relaxed_in": "r²SCAN+U (U = 2.4 eV on Ni and 2.5 eV on Fe)", "starting_structure": "a calculated one from the Alexandria database"}, "values": {"mean_charges_e": {"Ni": 1.5, "Fe": 2.03, "Sn": 2.68, "P": 3.89, "O": -1.47}, "mean_basin_volumes_Å3": {"Ni": 8.6, "Fe": 7.7, "Sn": 10.9, "P": 2.9, "O": 14.9}}, "ground_state": {"method": "r²SCAN+U", "program": "our DFT code", "energy_above_hull_meV_per_atom": 110, "magnetic_order": "ferrimagnetic", "kind_of_order_is_decided_in_this_method": false}, "notes_on_the_results": {"notes": ["The remaining notes are on the crystal's structure and ground state.", "The magnetic order is undecided, since the lowest states are too close to rank with confidence.", "The Fe ions lie on a symmetry axis and, by a rough count from the net moment, may have their d level partly filled, and no run started from a Jahn–Teller distortion that alternates from ion to ion. So r²SCAN+U could have missed a gap that needs such a distortion, or an order of the orbitals or charges.", "The ground state's Fermi level lies less than 0.1 eV below a gap of about 2.4 eV, with 1 hole between them for every 36 atoms. A functional without exact exchange, or a high symmetry, can spread out a carrier that the real crystal traps.", "The crystal comes out as a metal with its U, which suits insulators: a U favours moments, and an order of charges or orbitals that would open a gap can be missed."]}, "run_times": {"this_property": ["Our DFT code, r²SCAN+U single point with Bader charges (36 atoms, 6×6×6 k-mesh, spin-polarised): 3.1 min on 16 vCPUs (AMD EPYC)."]}}